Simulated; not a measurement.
{"formula": "VCrMn2", "space_group": "P4/mmm", "property": "magnetic moments under pressure", "method": {"name": "r²SCAN, from cells of slightly less and more volume with the shape and atoms relaxed, at 0 K", "program": "dft", "known_error": "In our tests of r²SCAN on three strongly magnetic metals, the net moment's fall with pressure was within 12% of the measured one in two of them, but three times too small in YFe₂, and in 29 crystals whose d ln m/d ln V was 1 or more, another meta-GGA found no magnetic order in half, and typically differed by a factor of two in the rest."}, "notes": ["r²SCAN can give V, Cr or Mn moments that are too large, or that the real metal lacks, and may then make it far too soft. In one test, on ten metals in which a third or more of the atoms were of those elements and had at least 1 μB, three bulk moduli were 24 to 43% below the measured ones, and the rest within 18%.", "The remaining notes are on the crystal's structure and ground state.", "r²SCAN can give a metal moments that are too large, or that the real one lacks, and can choose the wrong order.", "r²SCAN's large moments on Mn made several metals' volumes over 5% too large in our tests."], "values": {"log_moment_slope_with_log_volume": 0.99, "hydrostatic_bulk_modulus_GPa": 95.5}, "structure": {"cell": {"a": 3.024, "c": 6.053}, "sites": [["V", "1a", 0, 0, 0], ["Cr", "1b", 0, 0, 0.5], ["Mn", "2h", 0.5, 0.5, 0.2449]], "relaxed_in": "r²SCAN", "starting_structure": "a calculated one from the Alexandria database"}, "ground_state": {"method": "r²SCAN", "program": "dft", "energy_above_hull_meV_per_atom": 0, "magnetic_order": "ferrimagnetic"}, "notes_on_the_results": {"notes": ["With 2% less and more volume (steps of 0.02 in ln V), and the shape and atoms relaxed, in the same magnetic order, the pressure changes by +1.99 and −1.83 GPa, which is a bulk modulus of 95.5 GPa. Each 1% of volume changes a by 0.34% and c by 0.33%.", "The integral of the spin density's size, which is 3.17 μB per atom, changes by −2.03% when squeezed and by +1.94% when stretched, so d ln m/d ln V is 0.99. The net moment changes by +0.006 and −0.011 μB per formula unit."]}, "run_times": {"this_property": ["r²SCAN relaxation in a fixed cell, 5 runs (4 atoms, 3,872 k-points, spin-polarised): from 14 s to 33 s (both of those: 1 step) on 16 vCPUs, summing to 1.8 min."]}}